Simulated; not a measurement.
{"what": "The least recoil energy that knocks Si off a surface, as in sputtering and in the ion step of plasma atomic layer etching", "surface": "a rearranged form of amorphous Si₃N₄ with NH₂ and NH", "kick": "It's given to the Si atom, along the outward normal.", "series": "Other records change the material, its ending, the modifier, its coverage, the kicked atoms or the angle.", "method": "Born–Oppenheimer molecular dynamics in plane-wave PAW DFT, with r²SCAN in VASP, a cutoff of 400 eV and no dipole correction. It has Γ alone, Gaussian smearing of 0.08 eV, whose free energy it follows, and the PAW files H, N and Si.", "search": "The kicked atoms are given one common velocity, and the rest start still, at 0 K. Velocity Verlet moves them on VASP's forces, with no thermostat and a time step that keeps each move under about 0.1 Å. As bonds stretch, the electrons are solved again from spin-polarised starts, and a lower state is taken. A trial near the threshold then goes back to about where that state became the lower. The energy that it still gains is added to the outward motion of the kicked atoms and their ligands. A trial ends once the leading atom has turned back, or has come clear, with whatever it carries, by 2.5 Å more than the covalent radii's sum and at least 4 Å, or by 0.8 Å less once it's over the whole slab and pulled by under 0.2 eV/Å. One that does neither in 1.6 ps or 700 steps, or that nears the slab's next image, counts as not leaving. One that is clear counts as leaving if it has energy to spare. That is its kinetic energy along the normal, less the binding that remains and the numerical drift of the total energy, of which a hot molecule, or one with atoms that weren't kicked, is charged only its rise's share. The binding comes from the slab and the fragment calculated apart, each neutral and as it stands. Kicks are tried until one that takes it off and one that doesn't lie within 6%. That assumes that a stronger kick never does less, which can fail where the atom runs into others or can take them with it. Where that seemed likely, a weaker kick was tried too.", "limits": "This is one site and one direction, and counts only the first flight. What leaves is taken to be neutral, and the electrons stay in their lowest state that was found. Their total spin is free to change, which a real flight may be too quick for, and would then cost more. There are no vibrations, which would spread the threshold, and no spin–orbit coupling, which would lower it for a heavy open-shell atom. It isn't the ion energy at which sputtering begins, since an ion passes on only part of its energy, and that has to be turned outwards.", "check_against_measurements": "Three thresholds in r²SCAN were checked against electron-beam damage. A threshold's largest part is the energy to free an atom, which was checked by 24 elements' cohesive energies, without zero-point or spin–orbit terms. In r²SCAN those are a mean of 0.36 eV (6%) off, and the differences between elements 0.51 eV (25%), of which 94% have the right sign. The three thresholds meet the marks that were set beforehand, and those differences miss theirs, of 20%. Neither check has a surface of this sort, so it's unchecked.", "slab": "H₂₈N₄₆Si₃₁, over 116 Å². The slab was cut from a glass that learned NEP potentials quenched from the melt, and that r²SCAN+rVV10 relaxed to zero stress. Its lower part is held, and the cut bonds there are capped with H. The learned PET-MAD-S 1.6 annealed both the glass and the slab's top, and r²SCAN+rVV10 then chose among several forms. This is one patch of 1.2 nm² of one glass, whose sites differ from each other and from other patches'. Its top has tetrahedra that share an edge, which may be unusually reactive. All that, and any count in its name, describes the surface as it was first made. A further search with nothing added, on learned potentials and then in DFT, found a rearranged form, which is the start here. Its energy against the first, in eV a cell, is -0.89 in r²SCAN+rVV10, -1.07 in RPBE and -0.80 in rev-vdW-DF2. Back bonds broken: 3 Si–N. New ones: 2 Si–N. It has 2 more NH and 1 fewer NH₂. Pairs of tetrahedra that share an edge, which may be unusually reactive: 6, against 5 at first. A real surface needn't have this form. Its lattice is r²SCAN+rVV10's, from our DFT code. Its free atoms were relaxed in r²SCAN in VASP, to a largest force of 0.04 eV/Å.", "threshold_in_r²SCAN": {"eV": 18.6, "between_eV": [18.34, 19.35], "found": "where the spare energy vanishes, by interpolation", "the_Si_leaves_just_above_it_as": "Si", "ratio_to_the_frozen_removal_energy": 1.26}, "the_kicked_atoms": {"about": "In r²SCAN, before the kick. Bonds are judged by distance, up to 1.25 times the covalent radii's sum, but none is counted between a compound's cations, and only one for an H on a non-metal. Bader's charges scatter by about 0.1 e between like atoms.", "kicked_mass_Da": 28.1, "depth_of_the_Si_under_the_highest_atom_Å": 3.29, "bonds_to_the_rest_Å": {"Si–N": [1.71, 1.72, 1.73, 1.78]}, "in_the_way": "Going straight, a kicked Si would pass 1.33 Å from N 84. They're 1.71 Å apart at rest, and their covalent radii sum to 1.82. So it probably has to squeeze past, and the threshold may not be a measure of its bonds alone.", "Bader_charges_e": {"the_kicked_Si": 3.04, "mean_of_the_atoms_that_hold_it": {"N": -2.21}}, "the_slab's_gap_on_these_k_points_eV": 4.21}, "frozen_removal_energy": {"about": "The energy to take the kicked atoms far away with every atom frozen, theirs and the slab's, as single points on the r²SCAN structure. The slab and the free atoms are each neutral, and each the lowest that a few starting spins led to. The other methods start from r²SCAN's electronic states, and only rVV10 has long-range dispersion. Nothing relaxes, so it's more than a desorption energy.", "eV": {"r²SCAN": 14.75, "r²SCAN+rVV10": 14.93, "PBEsol": 15.44, "RPBE": 13.73, "HSE06": 15.23}, "the_methods": "agree that it costs energy", "spread_eV": 1.71, "spread_%_of_r²SCAN's": 11.6, "moments_in_r²SCAN_μB": {"free Si": 2, "the slab that is left": 4.0}}, "trials_in_r²SCAN": [{"kick_eV": 18.34, "outcome": "Si comes clear, but would fall back", "after_fs": 287, "steps_calculated": 225, "highest_rise_Å": 5.72, "kinetic_energy_along_the_normal_eV": 0.05, "binding_that_remains_eV": 0.05, "spare_eV": -0.27, "gained_by_changes_of_spin_state_eV": 0.01, "drift_of_the_total_energy_%_of_the_kick": 1.5}, {"kick_eV": 19.35, "outcome": "Si leaves", "after_fs": 94, "steps_calculated": 85, "highest_rise_Å": 5.15, "kinetic_energy_along_the_normal_eV": 1.28, "binding_that_remains_eV": 0.18, "spare_eV": 1.0, "gained_by_changes_of_spin_state_eV": 0.04, "drift_of_the_total_energy_%_of_the_kick": 0.5}, {"kick_eV": 20.96, "outcome": "Si leaves", "after_fs": 76, "steps_calculated": 71, "highest_rise_Å": 5.11, "kinetic_energy_along_the_normal_eV": 2.96, "binding_that_remains_eV": 0.11, "spare_eV": 2.75, "gained_by_changes_of_spin_state_eV": 0.01, "drift_of_the_total_energy_%_of_the_kick": 0.5}], "the_slowest_flight_that_left": {"about": "In r²SCAN, after the kick of 19.35 eV. The rise, the kinetic energy and the pull are along the normal, for the centre of mass of the kicked atoms with any ligands that hung on them, less any that have broken away. Their moment is that within the PAW spheres, which hold only part of it.", "columns": ["fs", "rise_Å", "kinetic_energy_eV", "the_cell's_potential_energy_eV", "pull_back_eV_per_Å", "moment_μB"], "rows": [[4.81, 0.54, 15.77, 3.26, 11.35, 0.0], [10.4, 1.06, 11.25, 5.18, 2.49, 0.23], [16.51, 1.59, 9.92, 6.89, 3.13, 0.16], [21.97, 2.02, 8.63, 8.73, 3.27, 0.02], [29.17, 2.54, 6.58, 10.79, 4.26, 0.1], [37.57, 3.06, 4.55, 12.43, 3.48, 0.27], [46.57, 3.52, 3.13, 13.56, 2.82, 0.33], [58.57, 4.01, 1.99, 14.8, 1.57, 0.45], [73.53, 4.52, 1.49, 15.27, 0.53, 0.54], [89.9, 5.02, 1.31, 15.41, 0.25, 0.55]], "hardest_pull_eV_per_Å": 11.43, "at_a_rise_of_Å": 0.62, "as_Si_comes_clear": {"angle_from_the_normal_deg": 26, "kinetic_energy_of_its_sideways_motion_eV": 0.3, "kinetic_energy_of_the_slab_eV": 2.56, "largest_move_of_an_atom_of_the_slab_Å": 1.04}}, "least_energy_of_a_particle_that_could_give_the_kick": {"about": "By the kinematics of one elastic head-on collision, from the r²SCAN threshold. They hold only for one direct hit from behind the atom, as by an electron that has crossed a thin foil, and aren't thresholds for a plasma's ions.", "an_ion_eV": {"He": 42.5, "Ne": 19.1, "Ar": 19.1, "Kr": 24.7, "Xe": 32.0}, "an_electron_keV": 199.0}, "tests_of_the_method": {"The frozen removal energy in r²SCAN on a shifted 2×2 mesh": {"eV": 14.79, "difference_eV": 0.03, "difference_%": 0.2}}, "structure": {"about": "In Å, with atoms counted from 0.", "cell": [[10.728, 0.0, 0.0], [0.593, 10.854, 0.0], [0.0, 0.0, 24.2]], "symbols": ["Si", "N", "Si", "N", "N", "N", "N", "Si", "N", "Si", "Si", "N", "N", "Si", "N", "Si", "N", "Si", "Si", "Si", "N", "N", "Si", "N", "N", "N", "H", "H", "H", "H", "H", "H", "H", "H", "H", "H", "H", "H", "H", "N", "Si", "Si", "N", "Si", "N", "Si", "N", "N", "Si", "N", "N", "N", "Si", "Si", "Si", "N", "Si", "Si", "N", "N", "Si", "Si", "N", "N", "N", "Si", "Si", "Si", "Si", "Si", "Si", "N", "N", "Si", "Si", "H", "N", "N", "H", "N", "N", "N", "H", "N", "N", "H", "H", "N", "N", "N", "N", "H", "H", "H", "N", "H", "N", "H", "H", "N", "H", "H", "H", "N", "H"], "positions": [[1.007, 4.578, 2.898], [3.734, 6.919, 3.282], [5.192, 1.868, 3.478], [8.811, 6.255, 3.483], [3.711, 2.662, 3.536], [5.474, 0.144, 3.553], [0.959, 6.191, 3.706], [7.428, 7.49, 3.714], [8.138, 0.096, 3.828], [2.231, 7.385, 3.867], [4.791, 5.75, 3.882], [10.335, 8.554, 4.019], [1.193, 3.546, 4.276], [10.277, 6.88, 4.401], [3.258, 10.443, 4.433], [10.619, 2.415, 4.501], [6.178, 6.616, 4.522], [6.696, 0.455, 4.708], [2.89, 3.427, 4.774], [9.291, 9.658, 4.783], [6.376, 2.136, 4.84], [7.897, 8.588, 4.904], [8.696, 4.95, 4.914], [9.094, 3.269, 4.985], [3.942, 4.813, 5.137], [2.371, 7.853, 5.543], [3.997, 7.335, 2.398], [3.483, 2.948, 2.589], [6.258, 10.457, 2.727], [11.187, 8.916, 3.608], [8.732, 0.884, 3.606], [2.967, 10.382, 3.474], [10.494, 4.26, 2.169], [2.188, 4.547, 2.0], [5.754, 2.33, 2.18], [6.981, 8.052, 2.418], [1.956, 8.568, 3.009], [5.228, 4.858, 2.786], [10.335, 1.802, 3.178], [0.493, 1.092, 5.571], [2.215, 0.778, 5.622], [3.504, 9.251, 5.629], [9.788, 5.966, 5.792], [7.538, 2.982, 5.803], [7.297, 4.707, 5.953], [6.706, 8.972, 6.103], [5.033, 8.66, 6.019], [3.032, 2.253, 6.01], [6.467, 6.21, 6.227], [9.614, 10.423, 6.39], [7.033, 10.669, 6.314], [3.309, 10.511, 6.818], [3.977, 5.043, 6.846], [10.539, 0.147, 6.947], [1.996, 7.008, 7.103], [7.084, 7.634, 7.166], [8.36, 11.202, 7.302], [9.997, 5.686, 7.455], [8.069, 2.096, 7.212], [0.952, 9.577, 7.723], [3.589, 2.42, 7.655], [4.739, 7.926, 7.623], [10.52, 4.056, 7.784], [4.656, 3.706, 7.611], [3.071, 7.946, 8.132], [10.754, 8.4, 8.557], [4.19, 10.63, 8.31], [9.486, 2.667, 8.188], [7.717, -1.335, 9.956], [1.424, 4.214, 8.401], [7.937, 7.424, 8.644], [5.138, 9.246, 8.684], [7.38, 0.048, 8.976], [2.162, 9.263, 8.918], [1.245, 1.349, 9.322], [5.237, 3.879, 8.422], [10.523, 1.275, 8.295], [8.652, 5.896, 8.523], [8.399, 5.063, 9.06], [2.264, -0.091, 9.405], [11.138, 6.932, 7.779], [8.765, 3.161, 9.679], [8.965, -0.053, 11.469], [2.185, 2.669, 8.627], [11.74, 8.589, 9.983], [2.107, 4.817, 10.577], [6.824, 0.809, 9.362], [0.769, 1.661, 10.942], [8.26, -0.784, 11.457], [9.155, 8.61, 8.78], [1.252, 4.8, 10.027], [11.935, 7.863, 10.658], [9.42, 3.526, 10.366], [8.413, -1.447, 12.205], [7.253, 8.12, 10.086], [6.306, 8.076, 10.435], [4.532, 1.17, 8.319], [5.309, 1.018, 7.668], [8.157, 2.487, 10.132], [2.352, 5.285, 7.315], [5.505, -1.333, 8.851], [1.341, 1.183, 11.629], [0.687, 2.643, 11.193], [5.06, 6.26, 7.248], [0.783, 5.695, 10.124]], "held_atoms": [0, 1, 2, 3, 4, 5, 6, 7, 8, 9, 10, 11, 12, 13, 14, 15, 16, 17, 18, 19, 20, 21, 22, 23, 24, 25, 26, 27, 28, 29, 30, 31, 32, 33, 34, 35, 36, 37, 38], "kicked_atoms": [73], "direction_of_the_kick": [0, 0, 1], "moves_of_over_0.2_Å_by_the_end_of_the_trial_at_19.35_eV": {"N 46": [-0.04, 0.12, 0.2], "N 51": [-0.43, -0.18, 0.14], "N 59": [-0.07, 0.16, 0.48], "Si 60": [-0.17, -0.24, 0.14], "N 63": [-0.11, -0.24, 0.12], "N 64": [0.0, -0.37, -0.18], "Si 65": [0.37, -0.05, 0.45], "Si 66": [-0.54, -0.32, 0.33], "Si 70": [0.19, 0.15, -0.03], "N 71": [-0.41, -0.33, 0.4], "Si 73": [0.74, 1.03, 5.15], "Si 74": [-0.29, 0.09, 0.29], "H 75": [-0.08, -0.26, 0.11], "H 78": [-0.24, 0.13, -0.26], "N 79": [-0.43, 0.06, 0.45], "N 83": [-0.11, -0.12, 0.2], "N 84": [0.07, -0.01, 0.64], "H 85": [-0.2, -0.43, 0.19], "N 87": [-0.45, 0.37, 0.17], "N 88": [-0.14, 0.13, 0.09], "N 89": [0.29, 0.01, 0.29], "N 90": [0.18, 0.11, 0.01], "H 91": [0.89, 0.37, -0.16], "H 92": [-0.28, 0.48, -0.23], "H 93": [-0.23, 0.1, 0.08], "N 96": [-0.37, -0.4, 0.11], "H 97": [-0.35, -0.51, 0.16], "H 100": [-0.48, -0.14, 0.42], "H 101": [-0.57, 0.6, 0.36], "H 102": [-0.78, 0.31, -0.04], "H 104": [1.02, 0.16, -0.11]}}, "run_times": ["r²SCAN relaxation in VASP (105 atoms): 260 s on 32 vCPUs (AMD EPYC).", "single point in VASP (r²SCAN), 7 runs (104 to 105 atoms): 41 to 682 s each on 32 vCPUs (AMD EPYC, Intel Xeon).", "single points of a free atom or molecule in VASP, in several spin states (r²SCAN) (1 atoms): 33 s on 16 vCPUs (AMD EPYC).", "a leg of a r²SCAN trajectory in VASP, 7 runs (105 atoms): 617 to 4,559 s each on 32 vCPUs (AMD EPYC, Intel Xeon).", "single points in VASP (r²SCAN, r²SCAN+rVV10, PBEsol, RPBE), 2 runs (104 to 105 atoms): 89 to 164 s each on 32 vCPUs (AMD EPYC, Intel Xeon).", "single points of a free atom or molecule in VASP, in several spin states (r²SCAN, r²SCAN+rVV10, PBEsol, RPBE) (1 atoms): 51 s on 16 vCPUs (AMD EPYC).", "r²SCAN single point in VASP, with Bader's charges by critic2 (105 atoms): 101 s on 32 vCPUs (AMD EPYC).", "single points in VASP (r²SCAN, HSE06), 2 runs (104 to 105 atoms): 531 to 608 s each on 32 vCPUs (AMD EPYC, Intel Xeon).", "single points of a free atom or molecule in VASP, in several spin states (r²SCAN, HSE06) (1 atoms): 46 s on 16 vCPUs (AMD EPYC)."]}